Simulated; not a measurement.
{"formula": "NaAgMn2Cl6", "space_group": "R3", "property": "Bader charges", "method": {"name": "r²SCAN+U (U = 1.7 eV on Mn), with Bader's analysis of the density", "program": "our DFT code", "known_error": "In our tests on over 100 crystals, our DFT code's and VASP's mean charges of an element differed by 0.01 e in the median, and by about 0.3 e at most, in perchlorates, where our DFT code's match a calculation with all the electrons."}, "notes": ["A Bader charge is not an oxidation state: in a salt it's usually smaller, and in an alloy it also counts how the atoms share the space.", "Our own script averages the atoms' charges, and gives any maximum of the density on a bond between two like atoms of a non-metal or metalloid to those atoms.", "The remaining notes are on the crystal's structure and ground state.", "In our tests on five chlorides and bromides, the gap in r²SCAN with a U was up to 1.5 eV too narrow.", "r²SCAN+U can choose the wrong magnetic order, or give one to a crystal that really has none."], "structure": {"cell": {"a": 6.692, "c": 17.576}, "sites": [["Na", "3a", 0, 0, 0], ["Ag", "3a", 0, 0, 0.4892], ["Mn", "3a", 0, 0, 0.205], ["Mn", "3a", 0, 0, 0.7015], ["Cl", "9b", 0.048, 0.3415, 0.7796], ["Cl", "9b", 0.0501, 0.7076, 0.2791]], "relaxed_in": "r²SCAN+U (U = 1.7 eV on Mn)", "starting_structure": "a calculated one from the Alexandria database"}, "values": {"mean_charges_e": {"Na": 0.88, "Ag": 0.63, "Mn": 1.47, "Cl": -0.74}, "mean_basin_volumes_Å3": {"Na": 9.3, "Ag": 20.9, "Mn": 11.5, "Cl": 28.9}}, "ground_state": {"method": "r²SCAN+U", "program": "our DFT code", "energy_above_hull_meV_per_atom": 20, "magnetic_order": "ferrimagnetic"}, "notes_on_the_results": {"notes": ["The remaining notes are on the crystal's structure and ground state.", "Its opposed Mn moments are equal, as in an antiferromagnet, and it counts as ferrimagnetic only because no symmetry relates their sites."]}, "run_times": {"this_property": ["Our DFT code, r²SCAN+U single point with Bader charges (10 atoms, 6×6×6 k-mesh, spin-polarised): 24 s on 16 vCPUs (Intel Xeon)."]}}